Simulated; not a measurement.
{"formula": "EuBi2O4Br", "space_group": "P4/mmm", "property": "band gap and magnetic moments under pressure", "method": {"name": "r²SCAN, from cells of slightly less and more volume with the shape and atoms relaxed, at 0 K", "program": "dft", "known_error": "In our tests of r²SCAN on nine mostly stiff crystals without moments, the gap's dE/d ln V was on average 1.0 eV from the measured one and its dE/dP 7 meV per GPa, though a soft crystal's error per GPa can be many times that, and those tests say nothing of a magnet's slopes."}, "notes": ["The slopes leave out spin–orbit coupling, which can change them.", "The remaining notes are on the crystal's structure and ground state.", "r²SCAN puts Eu's filled 4f levels too high, which narrows the gap of a compound of divalent Eu or closes it, and its volume can be 5% too small. It also binds trivalent Eu too weakly, by about 0.6 eV for each Eu atom beyond its usual error, in our test against measurement.", "Beside the open 4f shell of trivalent Ce, Eu or Yb, the gap in r²SCAN usually opens at the 4f levels, and was 4 to 8 times too narrow in our tests on five oxides.", "r²SCAN can choose the wrong magnetic order, or give one to a crystal that really has none."], "caution": "Some of these results are doubtful; see the notes after them.", "values": {"gap_slope_with_pressure_meV_per_GPa": 12.7, "gap_slope_with_log_volume_eV": -0.81, "least_direct_gap_slope_with_log_volume_eV": -0.83, "log_moment_slope_with_log_volume": 0.05, "hydrostatic_bulk_modulus_GPa": 64.0}, "structure": {"cell": {"a": 3.911, "c": 9.298}, "sites": [["Eu", "1a", 0, 0, 0], ["Bi", "2h", 0.5, 0.5, 0.2702], ["O", "4i", 0, 0.5, 0.1534], ["Br", "1b", 0, 0, 0.5]], "relaxed_in": "r²SCAN", "starting_structure": "a measured one from the Crystallography Open Database"}, "ground_state": {"method": "r²SCAN", "program": "dft", "energy_above_hull_meV_per_atom": 0, "band_gap_eV": 0.73, "band_gap_with_spin_orbit_eV": 0.73, "magnetic_order": "antiferromagnetic"}, "notes_on_the_results": {"notes": ["With 2% less and more volume (steps of 0.02 in ln V), and the shape and atoms relaxed, in the same magnetic order, the pressure changes by +1.35 and −1.21 GPa, which is a bulk modulus of 64.0 GPa. Each 1% of volume changes a by 0.17% and c by 0.65%.", "The r²SCAN gap changes by +16 meV when squeezed and by −16 meV when stretched, so dE/d ln V is −0.81 eV and dE/dP is 12.7 meV per GPa.", "The least direct gap changes by +16 meV when squeezed and by −17 meV when stretched, so its dE/d ln V is −0.83 eV and its dE/dP is 12.9 meV per GPa.", "The integral of the spin density's size, which is 0.79 μB per atom, changes by −0.10% when squeezed and by +0.10% when stretched, so d ln m/d ln V is 0.05.", "A slope of under 1 eV in the volume is within the method's error, so even its sign is unsure.", "The remaining notes are on the crystal's structure and ground state.", "Its Eu has a moment of about 6 μB, which marks it as trivalent, or nearly so. The real trivalent ion has no moment in its ground state, since its orbital moment, which is left out here, cancels its spin. r²SCAN also puts its one empty majority-spin 4f level at or just above the Fermi level, which closes any real gap or makes it far too narrow."]}, "run_times": {"this_property": ["r²SCAN relaxation in a fixed cell, 6 runs (16 atoms, 128 k-points, spin-polarised): from 18 s (1 step) to 35 s (4 steps) on 16 vCPUs (AMD EPYC), summing to 2.6 min.", "r²SCAN single point with band energies, 3 runs (16 atoms, 128 k-points, bands at 32 k-points, spin-polarised): 16 to 18 s each on 16 vCPUs (AMD EPYC), summing to 51 s.", "Together these used 55 vCPU-minutes."]}}